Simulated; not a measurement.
{"formula": "C6H16Ag2Cl4N2", "space_group": "P2_1/c", "property": "orbital make-up of the electronic states", "method": {"name": "r²SCAN+rVV10, with Löwdin's projections of the states", "program": "our DFT code", "known_error": "In our tests on 61 crystals, our DFT code and VASP agreed within 0.05 eV on a centre and 1 point on a share nine times in ten, but another choice of orbitals often changes a share by 10 to 60% of itself, and typically moves a centre by 0.1 eV, or by 0.3 for an early metal's d and 0.7 for a metal's p."}, "notes": ["Our DFT code projects the states on free atoms' orbitals, made orthogonal by Löwdin's method, and our own script averages over energy, so counts and shares are approximate.", "A shell's centre is the mean energy of the middle 80% of its filled states, over all its element's atoms, and its marks are the means around their 10% and 90% points. Its count includes its share of the bonds, so a formally empty shell has one too.", "Energies are from the valence-band top, and states are counted down to −12 eV. A shell may have gaps between its marks, so its centre is a mean and needn't be a level. Weight in a distant band can pull a mark far out, and the centre too.", "The shares of the highest filled and the lowest empty state are means over any states that are degenerate with them. Those within 0.3 eV can differ, since a flatter band nearby can outweigh that state.", "The remaining notes are on the crystal's structure and ground state.", "r²SCAN+rVV10 puts Cu's and Ag's filled d levels too high, so such a compound's gap is typically 0.6 to 1.1 eV too narrow, and can close."], "caution": "Some of these results are doubtful; see the notes after them.", "structure": {"cell": {"a": 7.626, "b": 7.679, "c": 12.455, "beta": 119.13}, "sites": [["Ag", "4e", 0.0181, 0.0416, 0.3902], ["C", "4e", 0.2584, 0.0682, 0.1151], ["C", "4e", 0.4175, 0.0068, 0.0847], ["C", "4e", 0.4661, 0.6573, 0.4283], ["N", "4e", 0.3198, 0.5947, 0.4666], ["H", "4e", 0.1504, 0.1535, 0.0427], ["H", "4e", 0.1798, 0.5422, 0.6275], ["H", "4e", 0.21, 0.5184, 0.3977], ["H", "4e", 0.2542, 0.7035, 0.4812], ["H", "4e", 0.3278, 0.1415, 0.2007], ["H", "4e", 0.3822, 0.7241, 0.3405], ["H", "4e", 0.4351, 0.2509, 0.0026], ["H", "4e", 0.4795, 0.0843, 0.8455], ["Cl", "4e", 0.0516, 0.1971, 0.7751], ["Cl", "4e", 0.3112, 0.5619, 0.0946]], "relaxed_in": "r²SCAN+rVV10", "starting_structure": "a measured one from the Crystallography Open Database"}, "values": {"filled_shells": {"Ag 4d": {"electrons_per_atom": 9.9, "centre_eV": -1.9, "lower_mark_eV": -3.5, "upper_mark_eV": -0.4}, "C 2p": {"electrons_per_atom": 2.9, "centre_eV": -5.5, "lower_mark_eV": -8.9, "upper_mark_eV": -3.7}, "N 2p": {"electrons_per_atom": 3.5, "centre_eV": -8.09, "lower_mark_eV": -10.9, "upper_mark_eV": -4.0}, "H 1s": {"electrons_per_atom": 0.6, "centre_eV": -5.82, "lower_mark_eV": -10.1, "upper_mark_eV": -3.8}, "Cl 3p": {"electrons_per_atom": 5.7, "centre_eV": -2.18, "lower_mark_eV": -3.8, "upper_mark_eV": -0.5}}, "shares_within_0.3_eV_of_the_valence_band_top_percent": {"Cl 3p": 49, "Ag 4d": 49, "the rest": 2}, "shares_within_0.3_eV_of_the_conduction_band_bottom_percent": {"Cl 3p": 13, "H 1s": 5, "C 2p": 3, "Ag 4d": 1, "the rest": 77}, "shares_of_the_highest_filled_state_percent": {"Ag 4d": 53, "Cl 3p": 45, "the rest": 2}, "shares_of_the_lowest_empty_state_percent": {"Cl 3p": 11, "H 1s": 5, "C 2p": 4, "Ag 4d": 1, "the rest": 78}}, "ground_state": {"method": "r²SCAN+rVV10", "program": "our DFT code", "energy_above_hull_meV_per_atom": 81, "magnetic_order": "none"}, "notes_on_the_results": {"notes": ["What a shell has below the lowest energy that is counted, as in the 2s bands of N, O and F, is left out, so its count can be short. That limit may run through a band here, so the marks and centres of N 2p and H 1s may depend on it.", "The rest of the states lies in shells that aren't named, such as most elements' outer s, or in no orbital, as between the atoms. At the conduction-band bottom it is so large that the named shells are a poor description. Most metals' empty p shells aren't projected on, so their neighbours' counts and shares take in part of that weight.", "The remaining notes are on the crystal's structure and ground state.", "Its volume ends 5% smaller than in the measured structure from which it began. The calculation leaves out thermal and zero-point expansion."]}, "run_times": {"this_property": ["Our DFT code, r²SCAN+rVV10 single point with density of states (60 atoms, 48 k-points, 320-point k-mesh for the density of states): 1.7 min on 16 vCPUs (AMD EPYC)."]}}